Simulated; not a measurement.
{"formula": "CeTeCl", "space_group": "Pnma", "property": "surface energy and band edges", "of": {"face": "(0 0 1)", "termination": "Cl, with Ce at 1.78 Å beneath it as cut"}, "method": {"name": "r²SCAN+rVV10 on a slab", "program": "dft", "known_error": "Magnets with a gap are untested, and on ten faces of other crystals ionisation energies were on average 0.8 eV too low in r²SCAN and 0.4 eV off in HSE06, and up to 1.7 and 1.1 too low."}, "notes": ["The slab was started in the crystal's magnetic order, and no other was tried at the face.", "Its f electrons can settle in other orbitals than the crystal's, which isn't checked directly. In our tests that moved a metal's surface energy by about 0.1 J/m², and made an oxide's far too high.", "The moments are sizes, for each element's outermost atoms, however deep those lie. Each is within a sphere whose radius is about 0.4 of its atom's shortest bond, so a change in that bond at the face changes the value by that alone.", "The cut isn't flat, but goes round some atoms.", "The cut breaks 11.3 Ce–Cl (3.03 to 3.06 Å) and 5.7 Ce–Te (3.32 Å) bonds per nm², for the two new faces together.", "The slab's atoms weren't shaken in DFT, so any distortion that orders the orbitals at the face may have been missed. In our tests with a U on six faces whose ions have a choice of orbitals, shaking lowered two surface energies, by 12 and 23%.", "The slab is bare and stoichiometric. A learned potential (PET-OMat) chose its cut and starting positions, from which r²SCAN+rVV10 relaxed it, with its middle held. A reconstruction may have been missed.", "The remaining notes are on the crystal's structure and ground state.", "r²SCAN leaves the 4f electron of trivalent Ce at the Fermi level, which can make an insulator a metal. A partly filled 4f shell has several states in r²SCAN, and a calculation can end in one that is up to 0.1 eV per atom above the lowest.", "With spin–orbit coupling a gap in r²SCAN+rVV10 is usually too narrow, so it needn't be nearer the real one than the gap without.", "r²SCAN+rVV10 can choose the wrong magnetic order, or give one to a crystal that really has none."], "caution": "Some of these results are doubtful; see the notes after them.", "values": {"surface_energy_J_per_m2": 0.56, "ionisation_energy_eV": 5.68, "electron_affinity_eV": 4.76, "gap_at_face_eV": 0.92, "tensile_surface_stress_averaged_over_directions_N_per_m": 1.6, "outer_atoms_move_out_from_slab_middle_A": {"Cl": -0.13}, "moment_within_spheres_of_topmost_atoms_μB": {"Ce": 1.01}, "their_moment_within_spheres_in_the_crystal_μB": {"Ce": 1.01}}, "structure": {"cell": {"a": 7.911, "b": 4.468, "c": 9.347}, "sites": [["Ce", "4c", 0.238, 0.25, 0.1316], ["Te", "4c", 0.4626, 0.25, 0.8318], ["Cl", "4c", 0.3645, 0.25, 0.4408]], "relaxed_in": "r²SCAN+rVV10", "starting_structure": "a calculated one from the Materials Project", "slab": {"atoms": 72, "thickness_A": 28.0, "surface_cell": {"a": 7.91, "b": 8.94, "gamma": 90.0}}}, "ground_state": {"method": "r²SCAN+rVV10", "program": "dft", "energy_above_hull_meV_per_atom": 0, "magnetic_order": "antiferromagnetic", "kind_of_order_is_decided_in_this_method": false}, "notes_on_the_results": {"notes": ["Those differ slightly, which adds to the error of any difference between the runs, and can by itself fail a check.", "A calculation of the band edges in HSE06 failed.", "The values leave out spin–orbit coupling, which takes the crystal's gap from 0.92 to 0.80 eV, and can move both band edges.", "The remaining notes are on the crystal's structure and ground state.", "The magnetic order is undecided, since the states that were compared may fill their orbitals differently.", "The ground state's band edges weren't searched for again with spin–orbit coupling, so its gap with that may be too wide.", "Beside the open 4f shell of trivalent Ce, the gap in r²SCAN+rVV10 usually opens at the 4f levels, and one of this size was typically a third of HSE06's in our tests."]}, "run_times": {"this_property": ["The learned potential PET-OMat, first guess at the structure, which DFT may not use (24 atoms): 9 s on 4 vCPUs (AMD EPYC).", "The learned potential PET-OMat, screening and relaxations of candidate slabs, 4 runs: from 62 s (at most 96 atoms, 1 face) to 3.4 min (at most 96 atoms, 12 faces) on 16 vCPUs, summing to 6.8 min.", "r²SCAN+rVV10 relaxation in a fixed cell, 8 runs (spin-polarised, cell with vacuum): from 2.6 min (48 atoms, 6 k-points, 6 steps) to 8.9 min (72 atoms, 9 k-points, 4 steps) on 16 vCPUs (AMD EPYC), summing to 38 min.", "r²SCAN+rVV10 single point, 12 runs (spin-polarised, cell with vacuum): from 76 s (48 atoms, 4 k-points) to 10 min (72 atoms, 16 k-points) on 16 vCPUs, summing to 48 min.", "r²SCAN+rVV10 single point, 3 runs (24 atoms, spin-polarised): from 15 min (60 k-points) to 41 min (4×4×4 k-mesh) on 16 vCPUs (AMD EPYC), summing to 79 min.", "r²SCAN+rVV10 single point (48 atoms, 12 k-points, spin-polarised, cell with vacuum): 2.2 h on 32 vCPUs (Intel Xeon).", "r²SCAN+rVV10 single point with band energies, 4 runs (72 atoms, spin-polarised, cell with vacuum): from 6.0 min (12 k-points, bands at 17 k-points) to 9.8 min (16 k-points, bands at 20 k-points) on 16 vCPUs (AMD EPYC), summing to 29 min.", "HSE06 single point, 2 runs (24 atoms, 16 k-points, spin-polarised): 24 to 30 min each on 32 vCPUs (AMD EPYC).", "PBEsol+U single point, with its SCF unconverged (24 atoms, 4 k-points, spin-polarised): 13 min on 4 vCPUs (AMD EPYC).", "PBEsol+U single point, 2 runs (24 atoms, 4 k-points, spin-polarised): 51 s to 19 min each on 4 vCPUs (AMD EPYC).", "PBEsol+U search for the lowest filling of the orbitals (24 atoms, 4 k-points, spin-polarised, light settings): 2.8 min on 4 vCPUs (AMD EPYC).", "r²SCAN+rVV10 single point with band energies, 2 runs (24 atoms, bands at 1 k-point, spin-polarised): 9.7 min (16 k-points) and 11 min (36 k-points) on 16 vCPUs (AMD EPYC).", "HSE06 single point, with its SCF unconverged, 8 runs (48 atoms, spin-polarised, cell with vacuum): from 32 min (6 k-points) to 50 min (4 k-points) on 32 vCPUs, summing to 5.5 h.", "r²SCAN+rVV10 relaxation in a fixed cell, with its SCF unconverged (48 atoms, 9 k-points, spin-polarised, cell with vacuum): 33 min on 16 vCPUs (AMD EPYC).", "r²SCAN+rVV10 relaxation in a fixed cell (48 atoms, 9 k-points, spin-polarised, cell with vacuum, 5 steps): 1.8 h on 32 vCPUs (AMD EPYC).", "r²SCAN+rVV10 single point, with its SCF unconverged (48 atoms, 12 k-points, spin-polarised, cell with vacuum): 48 min on 16 vCPUs (AMD EPYC).", "Together these used 419 vCPU-hours.", "These runs were for 5 cuts of its faces together."]}}